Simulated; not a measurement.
{"formula": "EuLu2Se4", "space_group": "Pnma", "property": "Mössbauer parameters", "of": {"nucleus": "151Eu"}, "method": {"name": "r²SCAN+rVV10", "program": "dft", "known_error": "In our tests its isomer shifts missed 26 measured ones by 1.3 mm/s on average, of a range of 14."}, "notes": ["The parameters are for atoms at rest. Velocities are for the γ ray of 21.54 keV. The coupling is eQVzz, for the ground level's tabulated quadrupole moment Q of +903 mb (Stone, IAEA, INDC(NDS)-0833, 2021).", "The isomer shift is against EuF₃, from the density at the nucleus by a straight line that is fitted to the measured shifts of 26 sites. It spreads the shifts of Eu(II) about half as widely again as they are measured. For Eu(III) it has held only in oxides and a fluoride. Beside Cl and Br, r²SCAN left that ion partly divalent, and its shift 4 mm/s too low. We haven't compared this nucleus's calculated couplings with measured ones.", "Spin–orbit coupling is left out, which can move the gradients at and beside Eu and Lu. In our tests it moved some heavy elements' by next to nothing, and Bi's in Bi₂Se₃ by over half.", "The gradients are those of the magnetic state, whose order, uneven filling of the orbitals or slight distortion can give a site a gradient or an asymmetry that the structure's symmetry forbids.", "The remaining notes are on the crystal's structure and ground state.", "r²SCAN can make the volume of a compound of divalent Eu 5% too small.", "r²SCAN puts europium's filled 4f states too high, so the real gap may be much wider than r²SCAN's.", "r²SCAN+rVV10 can choose the wrong magnetic order, or give one to a crystal that really has none."], "caution": "The crystal's structure or ground state is in some doubt; see the notes after the results.", "values": {"sites": {"Eu": {"isomer_shift_mm_per_s": -12.8, "quadrupole_coupling_mm_per_s": 1.83, "Vzz_1e21_V_per_m2": 1.46, "asymmetry": 0.75, "Vzz_axis": "along a (towards a neighbouring Se)"}}}, "structure": {"cell": {"a": 12.312, "b": 4.025, "c": 14.564}, "sites": [["Eu", "4c", 0.2398, 0.25, 0.1667], ["Lu", "4c", 0.0601, 0.25, 0.3889], ["Lu", "4c", 0.0844, 0.25, 0.9033], ["Se", "4c", 0.093, 0.25, 0.5768], ["Se", "4c", 0.2957, 0.25, 0.8296], ["Se", "4c", 0.3708, 0.25, 0.5321], ["Se", "4c", 0.4712, 0.25, 0.2847]], "relaxed_in": "r²SCAN+rVV10", "starting_structure": "a calculated one from the Materials Project"}, "ground_state": {"method": "r²SCAN+rVV10", "program": "dft", "energy_above_hull_meV_per_atom": 0, "magnetic_order": "antiferromagnetic", "kind_of_order_is_decided_in_this_method": false}, "notes_on_the_results": {"notes": ["No hyperfine field is given, since in our tests at Eu and Gd its contact part was 3 to 8 times the whole measured field.", "The remaining notes are on the crystal's structure and ground state.", "The magnetic order is undecided, since the lowest states are too close to rank with confidence."]}, "run_times": {"this_property": ["r²SCAN+rVV10 single point with electric field gradients (28 atoms, 81 k-points, spin-polarised): 3.3 min on 16 vCPUs (AMD EPYC)."]}}